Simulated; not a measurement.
{"formula": "BiAuSeS", "space_group": "R3m", "property": "relaxed structure and formation energy", "method": {"name": "r²SCAN+rVV10", "program": "dft", "known_error": "On compounds with a large volume per atom in our tests, it missed measured formation enthalpies by 0.06 eV per atom and volumes by 1.7% on average. Its competing phases and elements may have used one too. Put on one zero, their energies agreed within 0.13 meV per atom in nine of ten, but about one magnetic run in fifty ended in another state."}, "notes": ["A learned potential took the relaxation's first steps, and DFT finished it. No distortion of lower symmetry was looked for, except any that an order of spins or orbitals brings, so the crystal may be unstable against one.", "The values with spin–orbit coupling rest on a further run, with no atom moved. All the others leave it out. In our tests on four compounds of Pb, formation energies lay 0.12 eV per atom below measured enthalpies on average without the coupling, and 0.03 below with it.", "The hull is built from a list of measured and predicted phases of these elements, in the same method. Most of those were relaxed by a learned potential and then loosely by DFT, which in a few left the potential's cell as it was.", "In our tests the cohesive energies of 22 transition metals missed by 0.4 eV per atom on average, and a compound carries its elements' errors in proportion.", "Without spin–orbit coupling, which lowers free atoms of Tl, Pb, Bi and Po, the cohesive energy is too high.", "Our list of phases has no other structure of this formula, so none was compared.", "Without spin–orbit coupling, the gap in r²SCAN+rVV10 of a compound of Pb, Bi or Po can be far wider than the real one, as it is in PbTe and Bi₂Te₃.", "With spin–orbit coupling a gap in r²SCAN+rVV10 is usually too narrow, so it needn't be nearer the real one than the gap without."], "structure": {"cell": {"a": 4.242, "c": 22.924}, "sites": [["Bi", "3a", 0, 0, 0], ["Au", "3a", 0, 0, 0.4933], ["Se", "3a", 0, 0, 0.5974], ["S", "3a", 0, 0, 0.3946]], "relaxed_in": "r²SCAN+rVV10", "before_relaxation": {"source": "a calculated one from the Alexandria database", "space_group": "R3m", "cell": {"a": 4.373, "c": 22.829}, "sites": [["Bi", "3a", 0, 0, 0], ["Au", "3a", 0, 0, 0.4928], ["Se", "3a", 0, 0, 0.5989], ["S", "3a", 0, 0, 0.3924]]}}, "values": {"formation_energy_eV_per_atom": -0.177, "energy_above_hull_meV_per_atom": 126, "cohesive_energy_eV_per_atom": 3.21, "band_gap_eV": 0.95, "gap_is_direct": false, "least_direct_gap_eV": 1.65, "density_g_per_cm3": 7.21, "volume_Å3_per_atom": 29.77, "magnetic_order": "none", "formation_energy_with_spin_orbit_eV_per_atom": -0.088, "band_gap_with_spin_orbit_eV": 0.37, "least_direct_gap_with_spin_orbit_eV": 0.96, "dimensions_of_bonding": 3, "is_polar": true, "nearest_neighbours_Å": {"Au–S": 2.26, "Au–Se": 2.39, "Bi–S": 2.82}, "neighbours": {"Bi": "3 S at 2.82 Å and 3 Se at 2.92 Å [BiS₃Se₃ octahedron, angles 85 to 97°]", "Au": "1 S at 2.26 Å and 1 Se at 2.39 Å (S–Au–Se 180°)", "Se": "1 Au at 2.39 Å and 3 Bi at 2.92 Å", "S": "1 Au at 2.26 Å and 3 Bi at 2.82 Å"}, "lowest_mixture_of_other_formulas": [{"formula": "Bi2S3", "space_group": "Pnma", "share_of_atoms": 0.312, "formation_energy_eV_per_atom": -0.454, "structure_is_from": "the Materials Project"}, {"formula": "Bi2Se2S", "space_group": "R-3m", "share_of_atoms": 0.312, "formation_energy_eV_per_atom": -0.445, "structure_is_by_analogy": true}, {"formula": "AuSe", "space_group": "C2/m", "share_of_atoms": 0.25, "formation_energy_eV_per_atom": -0.088, "structure_is_from": "the Materials Project"}, {"formula": "Au", "share_of_atoms": 0.125}], "energy_above_that_mixture_meV_per_atom": 126}, "notes_on_the_results": {"notes": ["Through its 3 Se and 3 S, Bi shares edges with 6 Bi. That count leaves out Au.", "The formation energy is relative to rhombohedral Bi, fcc Au, trigonal Se and orthorhombic S₈.", "No moments survive from a start with parallel spins.", "The band gap is indirect, from a point near k = (0.27, 0.27, 1.5) to Γ. The least direct gap lies at Γ. Here k is in the reciprocal axes of the conventional cell."]}, "run_times": {"relaxation_and_ground_state": ["The learned potential PET-MAD, first guess at the structure, which DFT may not use (4 atoms): 8 s on 4 vCPUs (AMD EPYC).", "r²SCAN+rVV10 single point, 3 runs (4 atoms): from 7 s (108 k-points) to 10 s (81 k-points, spin-polarised) on 4 vCPUs (AMD EPYC), summing to 26 s.", "r²SCAN+rVV10 relaxation (4 atoms, 196 k-points, 6 steps): 16 s on 4 vCPUs (AMD EPYC).", "r²SCAN+rVV10 single point with band energies, 3 runs (4 atoms, 242 k-points): from 11 s (bands at 19 k-points) to 18 s (bands at 151 k-points) on 4 vCPUs (AMD EPYC), summing to 42 s.", "r²SCAN+rVV10+SOC single point with band energies (4 atoms, 108 k-points, bands at 11 k-points): 16 s on 4 vCPUs (AMD EPYC).", "r²SCAN+rVV10+SOC single point with band energies (4 atoms, 108 k-points, with a search for the band edges over many further k-points): 8 s on 16 vCPUs (AMD EPYC).", "Together these used 9.3 vCPU-minutes."]}}